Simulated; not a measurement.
{"formula": "InGa2AlS6", "space_group": "C2/c", "property": "band gap under pressure", "method": {"name": "r²SCAN, from cells of slightly less and more volume with the shape and atoms relaxed, at 0 K", "program": "dft", "known_error": "In our tests of r²SCAN on nine mostly stiff crystals without moments, the gap's dE/d ln V was on average 1.0 eV from the measured one and its dE/dP 7 meV per GPa, though a soft crystal's error per GPa can be many times that."}, "notes": ["The remaining notes are on the crystal's structure and ground state.", "The gap in r²SCAN is typically 20 to 30% too narrow, by our tests."], "caution": "Some of these results are doubtful; see the notes after them.", "values": {"gap_slope_with_pressure_meV_per_GPa": null, "gap_slope_with_log_volume_eV": null, "least_direct_gap_slope_with_log_volume_eV": -5.92, "hydrostatic_bulk_modulus_GPa": 75.3}, "structure": {"cell": {"a": 11.957, "b": 10.953, "c": 6.369, "beta": 102.04}, "sites": [["In", "4e", 0, 0.2326, 0.25], ["Ga", "8f", 0.192, 0.0935, 0.8027], ["Al", "4e", 0, 0.5976, 0.25], ["S", "8f", 0.1085, 0.4213, 0.1141], ["S", "8f", 0.1273, 0.2663, 0.6228], ["S", "8f", 0.1314, 0.0768, 0.1133]], "relaxed_in": "r²SCAN", "starting_structure": "a calculated one from the Alexandria database"}, "ground_state": {"method": "r²SCAN", "program": "dft", "energy_above_hull_meV_per_atom": 43, "band_gap_eV": 1.75, "magnetic_order": "none"}, "notes_on_the_results": {"notes": ["With 2% less and more volume (steps of 0.02 in ln V), and the shape and atoms relaxed, the pressure changes by +1.58 and −1.43 GPa, which is a bulk modulus of 75.3 GPa. Each 1% of volume changes a by 0.41%, b by 0.35% and c by 0.27%, and the angles too.", "The r²SCAN gap changes by +66 meV when squeezed and by −134 meV when stretched. Those make no single slope, as the bottom of the conduction bands moves to another k-point when squeezed. The squeezed side alone gives a dE/d ln V of −3.31 eV and the stretched side −6.72, and neither counts as a result.", "The least direct gap changes by +114 meV when squeezed and by −123 meV when stretched, so its dE/d ln V is −5.92 eV and its dE/dP is 78.6 meV per GPa."]}, "run_times": {"this_property": ["r²SCAN relaxation in a fixed cell, 7 runs (20 atoms, 108 k-points): from 16 s (4 steps) to 48 s (6 steps) on 16 vCPUs (AMD EPYC), summing to 2.9 min.", "r²SCAN single point with band energies, 3 runs (20 atoms, bands at 30 k-points): from 8 s (30 k-points) to 17 s (24 k-points) on 16 vCPUs (Intel Xeon), summing to 36 s.", "Together these used 56 vCPU-minutes."]}}